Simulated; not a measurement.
{"material": "amorphous C₉₅H₅ at 3.254 g/cm³", "nominal_atomic_percent": {"C": 95.0, "H": 5.0}, "how_its_cells_were_made": "Learned potentials (NEPs) cooled 6 melts of about 104 atoms (starting temperature 4000 K) at 35 to 560 K/ps, at the stated density. Of several coolings of each, the amorphous one of lowest energy was annealed by the learned potential PET-MAD. The amorphous ones were 6 from NEP89. VASP, in r²SCAN+rVV10 without spin, then relaxed each glass's atoms at 0 K. Springs hindered gas molecules from forming while it was hot. The density is an input. So fast a quench leaves far more dangling bonds than a real film has, and the composition may really crystallise or unmix.", "cell": "Number 4 of 6. One cell's values scatter about the glass's.", "atoms_in_the_cell": {"C": 97, "H": 4}, "structure": {"method": "A learned potential's quench, last relaxed in r²SCAN+rVV10 by our DFT code.", "cubic_cell_side_angstrom": 8.418, "positions_angstrom": {"C": [[0.43, 3.33, 8.03], [8.05, 5.15, 5.2], [6.91, 2.02, 7.91], [0.25, 2.87, 3.82], [2.79, 6.82, 1.97], [1.15, 5.03, 5.01], [3.74, 4.93, 0.53], [7.98, 3.17, 2.43], [7.73, 5.74, 2.32], [5.87, 1.2, 5.07], [1.69, 2.26, 5.95], [0.2, 1.52, 5.49], [3.79, 7.94, 5.0], [2.43, 0.07, 5.34], [7.92, 0.08, 5.72], [5.76, 1.33, 1.51], [7.11, 5.54, 3.82], [8.38, 8.08, 8.05], [6.08, 4.01, 6.18], [2.25, 4.69, 0.38], [1.71, 7.34, 6.04], [4.31, 2.14, 3.1], [4.23, 5.1, 7.42], [4.04, 6.37, 1.18], [6.28, 0.75, 7.42], [1.59, 0.33, 3.89], [8.29, 2.05, 0.07], [1.6, 6.43, 4.64], [6.18, 6.94, 8.37], [4.15, 0.13, 0.2], [5.36, 4.25, 4.92], [4.39, 8.09, 3.7], [3.71, 2.35, 4.4], [2.64, 6.16, 3.49], [6.49, 4.66, 0.29], [4.6, 1.82, 5.39], [1.89, 4.69, 6.34], [2.04, 3.49, 2.54], [2.42, 2.76, 4.76], [6.46, 6.3, 6.97], [0.7, 7.35, 3.84], [6.76, 0.32, 1.34], [4.81, 4.96, 2.79], [4.06, 4.77, 5.0], [5.76, 2.07, 2.84], [2.63, 8.22, 0.06], [0.56, 7.86, 1.48], [4.51, 4.08, 1.57], [8.04, 4.49, 0.19], [1.52, 4.62, 1.72], [1.91, 3.37, 8.26], [2.03, 1.01, 7.93], [7.92, 2.79, 5.11], [0.49, 1.35, 4.06], [2.58, 1.25, 6.52], [2.4, 2.16, 0.48], [1.73, 2.07, 1.87], [4.64, 7.16, 0.0], [6.0, 4.45, 3.58], [5.79, 4.97, 7.29], [1.54, 3.6, 3.97], [6.89, 8.21, 8.41], [1.42, 3.38, 6.89], [4.46, 7.2, 5.94], [6.51, 6.89, 4.26], [4.56, 0.53, 1.51], [4.84, 1.19, 7.74], [3.82, 0.75, 2.72], [5.91, 7.16, 5.82], [3.38, 4.6, 6.24], [0.21, 7.51, 6.59], [7.46, 3.9, 5.69], [6.47, 5.98, 1.19], [2.07, 8.06, 1.49], [4.03, 1.63, 6.62], [8.03, 0.55, 2.02], [1.74, 5.9, 2.32], [6.45, 1.34, 3.87], [0.22, 5.59, 7.82], [6.47, 0.25, 6.04], [6.48, 3.34, 2.53], [5.43, 7.25, 3.27], [5.24, 6.24, 2.1], [3.93, 6.63, 7.2], [3.72, 5.26, 3.75], [5.8, 3.61, 1.1], [0.59, 0.92, 7.99], [0.0, 4.48, 1.7], [2.45, 6.94, 7.38], [0.48, 6.71, 2.44], [5.74, 2.28, 0.37], [2.31, 0.74, 2.53], [7.93, 6.13, 6.63], [7.79, 7.84, 4.32], [0.14, 1.97, 1.61], [7.71, 0.65, 3.5], [1.67, 5.63, 7.73]], "H": [[3.09, 3.55, 2.56], [5.64, 3.08, 6.51], [7.0, 2.72, 7.13], [3.47, 2.26, 0.62]]}}, "density": {"method": "It's an input.", "g_per_cm3": 3.25}, "pressure": {"method": "The static pressure at that density, in r²SCAN+rVV10 by our DFT code.", "known_error": "It was within 1.5 GPa of VASP's in 19 films. It depends on the quench, and isn't a prediction of a deposited film's stress.", "caution": "Some of these results are doubtful; see the notes after them.", "gpa": 12.7, "notes_on_the_results": {"caution": ["At this density the quenched network is strongly compressed, so the values below aren't those of a film that is free of stress."]}}, "thermal_conductivity": {"method": "Calculated by the harmonic theory of Allen and Feldman, in r²SCAN+rVV10 without spin, by our plane-wave PAW DFT code. That relaxed the cell's atoms again at its volume, to 0.003 eV/Å, and found its force constants by perturbation theory, at 500 eV and the k-point (¼, ¼, ¼). They were interpolated to 4×4×4 wavevectors. The long-ranged forces of the Born charges are left out in this cell, where the filled and empty levels at that k-point, which may be a defect's, lie within 0.5 eV, and the levels there are smeared by 0.05 eV. A mode's diffusivity sums its couplings to the others by the heat flux, and we gave that sum's delta function a Gaussian's standard deviation of 3.1 meV, which is four spacings of the lower half of the modes. The modes have Bose–Einstein statistics, and the structure is frozen at every temperature. Anharmonicity, the long free paths of sound waves, any electrons' heat and a film's interfaces are left out.", "known_error": "It failed its check, and can read far too low. For 17 films of silicon nitride, silicon and carbon at room temperature, it gave a median 0.7 of the measured value, and 0.4 to 1.0 for eight in ten. It told them apart no better than one constant does. Hydrogenated silicon came out at a third of the measured value, and a bulk diamond-like carbon at under a tenth. Three carbon films read 0.8 to 1.5 at room temperature, and 0.4 to 0.9 at 100 K.", "cautions": ["Some of these results are doubtful; see the notes after them."], "at_300_k_w_per_m_k": 2.33, "along_x_y_and_z_at_300_k_w_per_m_k": [2.61, 1.99, 2.38], "by_temperature_w_per_m_k": {"100 K": 0.438, "150 K": 0.899, "200 K": 1.41, "250 K": 1.89, "300 K": 2.33, "400 K": 3.0, "500 K": 3.46, "600 K": 3.77}, "notes_on_the_results": {"cautions": ["In this cell, halving or doubling the Gaussian changes the value at 300 K by 15%.", "In this cell, halving or doubling the Gaussian changes the value at 100 K by 48%."]}}, "run_times": ["r²SCAN+rVV10 relaxation, perturbation theory and Allen–Feldman sums in our DFT code (101 atoms): 300 s on 16 vCPUs (AMD EPYC)."]}